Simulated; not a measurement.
{"formula": "ErCoGe", "space_group": "Pnma", "property": "magnetic ground state among collinear orders", "method": {"name": "r²SCAN", "program": "our DFT code", "known_error": "On metals of V to Ni other than oxides and halides in our tests, it told rightly whether a magnet has a net moment or is an antiferromagnet in 82 of 96, made strong magnets' net moments 14% too large on average, and gave moments to 13 of 22 that have no magnetic order. Its competing phases and elements may have used one too. Put on one zero, their energies agreed within 0.13 meV per atom in nine of ten, but about one magnetic run in fifty ended in another state."}, "notes": ["The moments are spins alone, and a site's is that within a sphere whose radius is about 0.4 of its atom's shortest bond.", "Er is calculated as trivalent, with its 4f electrons held in the core, so their moment and levels are left out. Its PAW file is pslibrary's, regenerated with an added f projector that was set by agreement with VASP.", "r²SCAN can give a metal moments that are too large, or that the real one lacks, and can choose the wrong order."], "caution": "Some of these results are doubtful; see the notes after them.", "structure": {"cell": {"a": 6.873, "b": 4.207, "c": 7.137}, "sites": [["Er", "4c", 0.0137, 0.25, 0.2021], ["Co", "4c", 0.345, 0.25, 0.9372], ["Ge", "4c", 0.2055, 0.25, 0.6025]], "relaxed_in": "r²SCAN", "starting_structure": "a calculated one from the Materials Project"}, "values": {"magnetic_order_without_4f_moments": "antiferromagnetic", "kind_of_order_is_decided_in_this_method": true, "net_moment_without_4f_moments_μB_per_formula_unit": 0.0, "site_moments_without_4f_moments_μB": {"Co": [1.21, -1.21]}, "list_of_orders": [{"order": "spins opposed in half of the Co–Co pairs at 3.10 Å, 2/3 at 4.31 Å, none at 5.59 Å and all at 7.05 Å", "energy_meV_per_magnetic_atom": -57}, {"order": "the ground state's order (spins opposed in half of the Co–Co pairs at 3.10 Å, 2/3 at 4.31 Å, all at 5.59 Å and none at 7.05 Å)", "energy_meV_per_magnetic_atom": -56}, {"order": "spins opposed in half of the Co–Co pairs at 3.10 Å, half at 4.31 Å, half at 5.59 Å and all at 7.05 Å", "energy_meV_per_magnetic_atom": -55}, {"order": "spins opposed in half of the Co–Co pairs at 3.10 Å, 1/3 at 4.31 Å, all at 5.59 Å and all at 7.05 Å", "energy_meV_per_magnetic_atom": -55}, {"order": "spins opposed in all of the Co–Co pairs at 3.10 Å, 2/3 at 4.31 Å, none at 5.59 Å and none at 7.05 Å (0.9 μB on Co)", "energy_meV_per_magnetic_atom": -14.9}, {"order": "parallel spins (0.5 μB on Co)", "energy_meV_per_magnetic_atom": 0}]}, "ground_state": {"method": "r²SCAN", "program": "our DFT code", "energy_above_hull_meV_per_atom": 0}, "notes_on_the_results": {"notes": ["By their coarse meshes of k-points, the list's energies can be several meV off.", "Spins are opposed in half of the Co–Co pairs at 3.13 Å and in all at 4.21 Å. The spins form alternating (210) layers, 2.7 Å apart.", "This is the lowest state found from 15 collinear starts. The list's distances and energies, per Co, are from rougher runs with fewer k-points, on the structure relaxed from parallel spins. With the two compared states relaxed and with the full k-points, this state lies 68 meV per Co below parallel spins. The order that is lowest in the list ends 0.5 meV per Co above this one. The list leaves out further states, from −54 up.", "In its magnetic order, a distortion strains the crystal by up to 0.4% and shifts atoms by up to 0.01 Å, which is averaged out in the structure that is given."]}}